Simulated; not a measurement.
{"formula": "PbHgNpCl6", "space_group": "P-31c", "property": "magnetic ground state among collinear orders", "method": {"name": "r²SCAN+rVV10", "program": "dft", "known_error": "On compounds of Ce, Yb and the actinides in our tests, it told rightly whether a magnet has a net moment or is an antiferromagnet in 29 of 41, and gave moments to 30 of 43 that have no magnetic order."}, "notes": ["The moments are spins alone, and a site's is that within a sphere whose radius is about 0.4 of its atom's shortest bond.", "The values with spin–orbit coupling rest on a further run, with no atom moved and the spins started along c. All the others leave it out. A small change in an actinide's spin doesn't show that the coupling matters little.", "A partly filled 5f shell has several states in r²SCAN, and a calculation can end in one that is up to 0.1 eV per atom above the lowest, with another gap and another ranking of the magnetic orders.", "The moments on neptunium are the spins alone, without the orbital moment, which opposes the spin and is usually as large or larger. The real moments on neptunium, and their order, may be quite different, or they may vanish.", "r²SCAN puts the filled 5f levels of neptunium too high and the empty ones too low, so the real gap may be much wider than r²SCAN's, as it was by 1.5 to 2 eV in our tests of three dioxides."], "caution": "Some of these results are doubtful; see the notes after them.", "values": {"magnetic_order": "ferromagnetic", "kind_of_order_is_decided_in_this_method": false, "net_moment_μB_per_formula_unit": 3.0, "magnetisation_T": 0.11, "site_moments_μB": {"Np": 2.9}, "with_spin_orbit": {"sizes_of_spin_moments_μB": {"Np": 2.75}, "net_spin_moment_μB_per_formula_unit": 2.87}, "without_it_on_the_same_k_points": {"sizes_of_spin_moments_μB": {"Np": 2.9}, "net_spin_moment_μB_per_formula_unit": 3.0}, "list_of_orders": [{"order": "parallel spins", "energy_meV_per_magnetic_atom": 0}, {"order": "spins opposed in none of the Np–Np pairs at 7.39 Å and half at 7.93 Å", "energy_meV_per_magnetic_atom": 0.1}, {"order": "spins opposed in none of the Np–Np pairs at 7.39 Å and all at 7.93 Å", "energy_meV_per_magnetic_atom": 0.1}, {"order": "spins opposed in 2/3 of the Np–Np pairs at 7.39 Å and 1/3 at 7.93 Å", "energy_meV_per_magnetic_atom": 0.3}]}, "structure": {"cell": {"a": 7.386, "c": 13.378}, "sites": [["Pb", "2c", "1/3", "2/3", 0.25], ["Hg", "2b", 0, 0, 0], ["Np", "2d", "2/3", "1/3", 0.25], ["Cl", "12i", 0.0274, 0.3972, 0.6365]], "relaxed_in": "r²SCAN+rVV10", "starting_structure": "a calculated one from the Alexandria database"}, "ground_state": {"method": "r²SCAN+rVV10", "program": "dft", "energy_above_hull_meV_per_atom": 178}, "notes_on_the_results": {"notes": ["By their coarse meshes of k-points, the list's energies can be several meV off.", "The crystal's relaxation moved far from the starting structure.", "The crystal's strongest bonds, judged by their lengths, formed layers before its relaxation, and now form a three-dimensional network.", "The magnetic order is undecided, since the lowest states are too close to rank with confidence. One of them has opposed spins and no net moment, and the values are for another. The spins lie 7.4 Å or more apart and hardly couple, so they would be paramagnetic at all but the lowest temperatures.", "This is the lowest state found from 12 collinear starts. The list's distances and energies, per Np, are from rougher runs with fewer k-points, on the structure relaxed from parallel spins. In the rougher runs, an opposed order at +0.3 meV per Np has a gap in r²SCAN+rVV10 that is 0.10 eV wider than parallel spins'. The list leaves out further states, from +0.4 up."]}}